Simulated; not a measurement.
{"formula": "Ba5InGa2", "space_group": "I4/mcm", "property": "surface energy and work function", "of": {"face": "(1 1 2)", "termination": "half a plane of Ba, with Ba at 0.74 Å beneath it as cut"}, "method": {"name": "r²SCAN on a slab", "program": "dft"}, "notes": ["The cut leaves half of one plane on each side, and a face that ends in a whole plane can have very different values.", "The slab is bare and stoichiometric. A learned potential (PET-OMat) chose its cut and starting positions, from which r²SCAN relaxed it."], "caution": "Some of these results are doubtful; see the notes after them.", "structure": {"cell": {"a": 8.832, "c": 17.444}, "sites": [["Ba", "4c", 0, 0, 0], ["Ba", "16l", 0.1823, 0.6823, 0.1405], ["In", "4a", 0, 0, 0.25], ["Ga", "8h", 0.4008, 0.9008, 0]], "relaxed_in": "r²SCAN", "starting_structure": "a calculated one from the Alexandria database", "slab": {"atoms": 48, "thickness_A": 15.2, "surface_cell": {"a": 10.73, "b": 12.49, "gamma": 90.0}}}, "values": {"surface_energy_J_per_m2": null, "work_function_eV": null}, "ground_state": {"method": "r²SCAN", "program": "dft", "energy_above_hull_meV_per_atom": 16, "magnetic_order": "ferromagnetic"}, "notes_on_the_results": {"notes": ["More than 3.5 Å below the face, neighbouring atoms move 0.5 Å against each other as the slab relaxes, so it may no longer be a piece of this crystal. So its figures are unreliable, and none is given as a value.", "The cut breaks 14.9 Ba–Ba (4.06 to 4.57 Å), 7.5 Ba–Ga (3.57 to 3.67 Å) and 4.5 Ba–In (3.76 to 4.36 Å) bonds per nm², for the two new faces together.", "The remaining notes are on the crystal's structure and ground state.", "DFT often gives a metal weak moments that the real one lacks, so this one's may not be real."], "on_the_method": {"known_error": "None applies, since it gives no value."}}, "run_times": {"this_property": ["The learned potential PET-OMat, first guess at the structure, which DFT may not use (16 atoms): 9 s on 4 vCPUs (AMD EPYC).", "The learned potential PET-OMat, screening and relaxations of candidate slabs, 3 runs (at most 96 atoms): from 48 s (1 face) to 5.8 min (13 faces) on 16 vCPUs, summing to 7.7 min.", "r²SCAN relaxation in a fixed cell, 7 runs (spin-polarised, cell with vacuum): from 84 s (32 atoms, 25 k-points, 5 steps) to 20 min (64 atoms, 12 k-points, 10 steps) on 16 vCPUs, summing to 69 min.", "r²SCAN single point, 10 runs (spin-polarised): from 87 s (32 atoms, 49 k-points, cell with vacuum) to 18 min (32 atoms, 42 k-points, cell with vacuum) on 16 vCPUs, summing to 80 min.", "Together these used 42 vCPU-hours.", "These runs were for 6 cuts of its faces together."]}}